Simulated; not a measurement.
{"formula": "DyVO4", "space_group": "I4_1/amd", "property": "Seebeck coefficient against doping and temperature", "of": {"carriers": "holes"}, "method": {"name": "Boltzmann equation at a constant relaxation time, on HSE06's bands without spin–orbit coupling, as our own script fitted them to its levels and r²SCAN's", "program": "Our DFT code and BoltzTraP2 26.3.1", "known_error": "In our only tests with gaps over 1 eV in r²SCAN, on three oxides and TiCoSb, whose gaps reach 2.2 eV, it fell short of all 14 measured coefficients, typically by a third. Those tests were with spin–orbit coupling."}, "notes": ["BoltzTraP2 interpolated the bands from 112 k-points that symmetry leaves distinct, and misses further points near the edges by about 2 meV.", "Each mass is that of one parabolic band with as many holes and the same conductivity or Seebeck coefficient.", "The values without an axis are for grains of all orientations side by side.", "While one sign of carrier conducts, the coefficient depends on how the relaxation time changes with energy, and not on its length. The second set of values has scattering in proportion to the density of states, which in doped crystals missed measurements by more, nearly always falling short, and sometimes had the wrong sign.", "Doping only moves the Fermi level in the static crystal's bands, which is crude at 10²¹ per cm³. Phonon drag and polarons are left out, and whether the crystal can be so doped or so heated isn't calculated.", "The remaining notes are on the crystal's structure and ground state.", "Dy is calculated as trivalent, with its 4f electrons held in the core, so their moment and levels are left out. Its PAW file is pslibrary's, regenerated with an added f projector that was set by agreement with VASP.", "The gap in r²SCAN is usually too narrow, but the 4f levels that are left out, above all Pr's and Tb's, can really lie inside a wide gap, and make the real one narrower still."], "caution": "Some of these results are doubtful; see the notes after them.", "values": {"net_doping_per_cm3": [1e+18, 1e+19, 1e+20, 1e+21], "seebeck_coefficient_microvolt_per_K": {"300 K": [717, 519, 323, 147], "600 K": [825, 627, 430, 241], "900 K": [876, 678, 479, 284]}, "seebeck_coefficient_with_scattering_by_density_of_states_microvolt_per_K": {"300 K": [669, 471, 275, 97], "600 K": [761, 563, 366, 180], "900 K": [823, 624, 427, 237]}, "seebeck_coefficient_by_axis_microvolt_per_K": {"a": {"300 K": [708, 510, 314, 139], "600 K": [816, 618, 421, 233], "900 K": [870, 671, 473, 279]}, "c": {"300 K": [753, 555, 357, 170], "600 K": [852, 654, 456, 261], "900 K": [892, 693, 495, 297]}}, "conductivity_over_relaxation_time_1e18_per_ohm_m_s": {"300 K": [0.0071, 0.071, 0.71, 7.2], "600 K": [0.0073, 0.073, 0.73, 7.3], "900 K": [0.0072, 0.072, 0.72, 7.2]}, "conductivity_over_relaxation_time_by_axis_1e18_per_ohm_m_s": {"a": {"300 K": [0.0086, 0.086, 0.85, 8.2], "600 K": [0.0081, 0.081, 0.81, 7.9], "900 K": [0.0078, 0.078, 0.77, 7.7]}, "c": {"300 K": [0.0043, 0.043, 0.44, 5.2], "600 K": [0.0056, 0.056, 0.57, 6.0], "900 K": [0.0062, 0.062, 0.62, 6.4]}}, "fermi_level_below_the_valence_band_top_eV": {"300 K": [-0.15, -0.09, -0.03, 0.05], "600 K": [-0.36, -0.24, -0.12, 0.01], "900 K": [-0.59, -0.41, -0.23, -0.04]}, "conductivity_mass_in_electron_masses": {"300 K": [4.0, 4.0, 3.9, 3.9], "600 K": [3.9, 3.9, 3.9, 3.9], "900 K": [3.9, 3.9, 3.9, 3.9]}, "seebeck_mass_in_electron_masses": {"300 K": [5.7, 5.7, 5.7, 5.9], "600 K": [6.5, 6.5, 6.6, 6.8], "900 K": [6.4, 6.4, 6.4, 6.4]}, "highest_power_factor_over_relaxation_time_1e10_W_per_m_K2_s": {"300 K": 15, "600 K": 42, "900 K": 58}, "doping_at_that_power_factor_per_cm3": {"300 K": 1e+21, "600 K": 1e+21, "900 K": 1e+21}, "seebeck_coefficient_at_that_power_factor_microvolt_per_K": {"300 K": 147, "600 K": 241, "900 K": 284}, "gap_of_these_bands_eV": 4.49}, "structure": {"origin_choice": 2, "cell": {"a": 7.122, "c": 6.269}, "sites": [["Dy", "4a", 0, 0.75, 0.125], ["V", "4b", 0, 0.25, 0.375], ["O", "16h", 0, 0.066, 0.2008]], "relaxed_in": "r²SCAN", "starting_structure": "a measured one from the Crystallography Open Database"}, "ground_state": {"method": "r²SCAN", "program": "our DFT code", "energy_above_hull_meV_per_atom": 0, "magnetic_order_without_4f_moments": "none"}, "notes_on_the_results": {"notes": ["The bands are r²SCAN's, corrected by a fit to HSE06's own levels at 57 k-points. Near the edges the fit misses a point that is left out of it by about 1 meV, on average.", "The bands have a gap of 4.49 eV, against a gap of 3.34 eV in r²SCAN. The 4f electrons of Dy are held in the core. That leaves out their moments, which would scatter the carriers, and their levels, which may lie in the gap and trap them.", "Within 0.3 eV of their top, the valence bands have maxima at Γ (one valley), at a point near k = (0, 0, 0.43) (2 valleys, 0.15 eV lower) and at the zone-boundary point k = (0.5, 0, 0.5) (one valley, 0.15 eV lower). Here k is in the reciprocal axes of the conventional cell. Valleys with a barrier of under 15 meV between them count as one.", "These bands leave out spin–orbit coupling, which our DFT code can't give with the PAW files that we made to hold 4f in the core. It would change the coefficient wherever it splits or moves a band's edge. In VASP's r²SCAN, the bands have a gap of 3.33 eV with it, and a gap of 3.34 eV without.", "The highest power factor is sought among the dopings of 10¹⁷ to 10²¹ per cm³ that give the coefficient the carriers' own sign, and leave the Fermi level within 0.5 eV of the gap. At 300, 600 and 900 K it is still rising at one of those limits.", "The remaining notes are on the crystal's structure and ground state.", "Learned potentials relaxed some other structures of this formula and put them higher, and DFT didn't calculate them, so one may still be lower."]}, "run_times": {"this_property": ["Our DFT code, r²SCAN single point with band energies, 3 runs (12 atoms, 4×4×4 k-mesh): from 10 s (bands at 9 k-points) to 23 s (bands at 104 k-points) on 4 vCPUs (AMD EPYC), summing to 46 s.", "Gaussian-process model of a hybrid's correction to the bands, 3 runs: 1 s each on 4 vCPUs (Intel Xeon), summing to 3 s.", "Our DFT code, HSE06 single point with band energies, 2 runs (12 atoms, 32 k-points, light settings): 2.0 min (bands at 20 k-points) and 2.2 min (bands at 28 k-points) on 16 vCPUs (AMD EPYC).", "BoltzTraP2, band interpolation and Boltzmann transport (12 atoms, 12 bands, 112 irreducible k-points): 6 s on 4 vCPUs (Intel Xeon).", "BoltzTraP2, band interpolation and search for valleys (12 atoms, 12 bands, 112 irreducible k-points): 2 s on 4 vCPUs (Intel Xeon).", "Together these used 72 vCPU-minutes."]}}